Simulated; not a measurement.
{"series": "Core levels after adsorption of AlMe2Cl on bare Al₂O₃", "what_changes": "its form and face", "about": "These values are gathered from the members' own records, and the series may have further members that aren't given here. A pair of members is compared in the methods that have both. The methods disagree on it if two put it in opposite orders, each by more than any stated margin, and it's otherwise too close to tell if one is within that margin. Signs are counted likewise. A percentage is null where the mean size is within the margin. Agreement between methods doesn't show that they're right.", "quantities": [{"quantity": "Al 2p3/2 binding energy from the clean face's vacuum level, in eV", "methods_and_checks": ["Plane-wave PAW DFT in VASP 6.6.1, as the difference of total energies with and without a core hole, corrected on a surface for the hole's periodic images. Each functional takes the same structure, which r²SCAN+rVV10 in our DFT code relaxed, mostly from a learned potential's proposal. Each element's binding energies are tied to one measured line, so the functionals' agreement on their size shows little, and it's their changes between members that test them. The runs have a frozen core, and on our test molecules r²SCAN's 2p shifts of Al, Si, P and S were on average 6 to 7% larger than all-electron PySCF's, by up to 0.6 eV, and some metals' were off by as large a share or more. A small shift whose initial- and final-state parts nearly cancel can be off by a larger one. A member with unlike atoms of an element gives the sort that its note names. Unless the quantity names an element, that atom can be of another element from one member to the next, as the one that binds comes first. Outside metals each face has its own zero, its vacuum level, so a change of binding energy between faces includes that of their potentials, and spectra wouldn't show it as it stands. Members can differ in their site and coverage, and their own records have the known errors."], "members": [{"member": "bare α-Al₂O₃(0001)", "note": "2p3/2 of Al in AlMe2Cl, bonded to 2 C and Cl, and to 3 O of the surface; its sort is unchecked against measurements", "r²SCAN": 80.08, "HSE06": 80.01, "PBEsol": 79.81}, {"member": "bare amorphous Al₂O₃", "note": "2p3/2 of Al in AlMe2Cl, bonded to 2 C and Cl, and to O of the surface; its sort is unchecked against measurements", "r²SCAN": 79.15, "HSE06": 79.11, "PBEsol": 79.01}], "agreement": {"margin": 0.1, "all methods": {"on_each_member's_sign": {"agree": 2, "disagree": 0}, "on_each_pair's_order": {"agree": 1, "disagree": 0}}, "HSE06 against r²SCAN": {"on_each_member's_sign": {"agree": 2, "disagree": 0}, "on_each_pair's_order": {"agree": 1, "disagree": 0}, "mean_difference": -0.055, "mean_absolute_difference_as_percent_of_the_mean_size": 0.1, "mean_absolute_difference_in_changes_between_members_as_percent_of_their_mean_size": 3.2}, "PBEsol against r²SCAN": {"on_each_member's_sign": {"agree": 2, "disagree": 0}, "on_each_pair's_order": {"agree": 1, "disagree": 0}, "mean_difference": -0.205, "mean_absolute_difference_as_percent_of_the_mean_size": 0.3, "mean_absolute_difference_in_changes_between_members_as_percent_of_their_mean_size": 14.0}}}, {"quantity": "shift from free AlMe2Cl's Al bonded to 2 C and Cl, in eV", "methods_and_checks": ["Plane-wave PAW DFT in VASP 6.6.1, as the difference of total energies with and without a core hole, corrected on a surface for the hole's periodic images. Each functional takes the same structure, which r²SCAN+rVV10 in our DFT code relaxed, mostly from a learned potential's proposal. Each element's binding energies are tied to one measured line, so the functionals' agreement on their size shows little, and it's their changes between members that test them. The runs have a frozen core, and on our test molecules r²SCAN's 2p shifts of Al, Si, P and S were on average 6 to 7% larger than all-electron PySCF's, by up to 0.6 eV, and some metals' were off by as large a share or more. A small shift whose initial- and final-state parts nearly cancel can be off by a larger one. A member with unlike atoms of an element gives the sort that its note names. Unless the quantity names an element, that atom can be of another element from one member to the next, as the one that binds comes first. Outside metals each face has its own zero, its vacuum level, so a change of binding energy between faces includes that of their potentials, and spectra wouldn't show it as it stands. Members can differ in their site and coverage, and their own records have the known errors."], "members": [{"member": "bare α-Al₂O₃(0001)", "note": "2p3/2 of Al in AlMe2Cl, bonded to 2 C and Cl, and to 3 O of the surface; counted from free AlMe2Cl's Al bonded to 2 C and Cl; its sort is unchecked against measurements", "r²SCAN": -0.38, "HSE06": -0.42, "PBEsol": -0.56}, {"member": "bare amorphous Al₂O₃", "note": "2p3/2 of Al in AlMe2Cl, bonded to 2 C and Cl, and to O of the surface; counted from free AlMe2Cl's Al bonded to 2 C and Cl; its sort is unchecked against measurements", "r²SCAN": -1.31, "HSE06": -1.33, "PBEsol": -1.36}], "agreement": {"margin": 0.1, "all methods": {"on_each_member's_sign": {"agree": 2, "disagree": 0}, "on_each_pair's_order": {"agree": 1, "disagree": 0}}, "HSE06 against r²SCAN": {"on_each_member's_sign": {"agree": 2, "disagree": 0}, "on_each_pair's_order": {"agree": 1, "disagree": 0}, "mean_difference": -0.03, "mean_absolute_difference_as_percent_of_the_mean_size": 3.6, "mean_absolute_difference_in_changes_between_members_as_percent_of_their_mean_size": 2.2}, "PBEsol against r²SCAN": {"on_each_member's_sign": {"agree": 2, "disagree": 0}, "on_each_pair's_order": {"agree": 1, "disagree": 0}, "mean_difference": -0.115, "mean_absolute_difference_as_percent_of_the_mean_size": 13.6, "mean_absolute_difference_in_changes_between_members_as_percent_of_their_mean_size": 14.0}}}, {"quantity": "Cl 2p3/2 binding energy from the clean face's vacuum level, in eV", "methods_and_checks": ["Plane-wave PAW DFT in VASP 6.6.1, as the difference of total energies with and without a core hole, corrected on a surface for the hole's periodic images. Each functional takes the same structure, which r²SCAN+rVV10 in our DFT code relaxed, mostly from a learned potential's proposal. Each element's binding energies are tied to one measured line, so the functionals' agreement on their size shows little, and it's their changes between members that test them. The runs have a frozen core, and on our test molecules r²SCAN's 2p shifts of Al, Si, P and S were on average 6 to 7% larger than all-electron PySCF's, by up to 0.6 eV, and some metals' were off by as large a share or more. A small shift whose initial- and final-state parts nearly cancel can be off by a larger one. A member with unlike atoms of an element gives the sort that its note names. Unless the quantity names an element, that atom can be of another element from one member to the next, as the one that binds comes first. Outside metals each face has its own zero, its vacuum level, so a change of binding energy between faces includes that of their potentials, and spectra wouldn't show it as it stands. Members can differ in their site and coverage, and their own records have the known errors."], "members": [{"member": "bare α-Al₂O₃(0001)", "note": "2p3/2 of Cl in AlMe2Cl, bonded to Al, and to Al of the surface; its sort is unchecked against measurements", "r²SCAN": 204.9, "HSE06": 204.87, "PBEsol": 204.91}, {"member": "bare amorphous Al₂O₃", "note": "2p3/2 of Cl in AlMe2Cl, bonded to Al, and to Al of the surface; its sort is unchecked against measurements", "r²SCAN": 205.45, "HSE06": 205.44, "PBEsol": 205.4}], "agreement": {"margin": 0.1, "all methods": {"on_each_member's_sign": {"agree": 2, "disagree": 0}, "on_each_pair's_order": {"agree": 1, "disagree": 0}}, "HSE06 against r²SCAN": {"on_each_member's_sign": {"agree": 2, "disagree": 0}, "on_each_pair's_order": {"agree": 1, "disagree": 0}, "mean_difference": -0.02, "mean_absolute_difference_as_percent_of_the_mean_size": 0.0, "mean_absolute_difference_in_changes_between_members_as_percent_of_their_mean_size": 3.6}, "PBEsol against r²SCAN": {"on_each_member's_sign": {"agree": 2, "disagree": 0}, "on_each_pair's_order": {"agree": 1, "disagree": 0}, "mean_difference": -0.02, "mean_absolute_difference_as_percent_of_the_mean_size": 0.0, "mean_absolute_difference_in_changes_between_members_as_percent_of_their_mean_size": 10.9}}}, {"quantity": "shift from free AlMe2Cl's Cl bonded to Al, in eV", "methods_and_checks": ["Plane-wave PAW DFT in VASP 6.6.1, as the difference of total energies with and without a core hole, corrected on a surface for the hole's periodic images. Each functional takes the same structure, which r²SCAN+rVV10 in our DFT code relaxed, mostly from a learned potential's proposal. Each element's binding energies are tied to one measured line, so the functionals' agreement on their size shows little, and it's their changes between members that test them. The runs have a frozen core, and on our test molecules r²SCAN's 2p shifts of Al, Si, P and S were on average 6 to 7% larger than all-electron PySCF's, by up to 0.6 eV, and some metals' were off by as large a share or more. A small shift whose initial- and final-state parts nearly cancel can be off by a larger one. A member with unlike atoms of an element gives the sort that its note names. Unless the quantity names an element, that atom can be of another element from one member to the next, as the one that binds comes first. Outside metals each face has its own zero, its vacuum level, so a change of binding energy between faces includes that of their potentials, and spectra wouldn't show it as it stands. Members can differ in their site and coverage, and their own records have the known errors."], "members": [{"member": "bare α-Al₂O₃(0001)", "note": "2p3/2 of Cl in AlMe2Cl, bonded to Al, and to Al of the surface; counted from free AlMe2Cl's Cl bonded to Al; its sort is unchecked against measurements", "r²SCAN": -0.45, "HSE06": -0.46, "PBEsol": -0.46}, {"member": "bare amorphous Al₂O₃", "note": "2p3/2 of Cl in AlMe2Cl, bonded to Al, and to Al of the surface; counted from free AlMe2Cl's Cl bonded to Al; its sort is unchecked against measurements", "r²SCAN": 0.1, "HSE06": 0.11, "PBEsol": 0.04}], "agreement": {"margin": 0.1, "all methods": {"on_each_member's_sign": {"agree": 1, "disagree": 0, "too_close_to_tell": 1}, "on_each_pair's_order": {"agree": 1, "disagree": 0}}, "HSE06 against r²SCAN": {"on_each_member's_sign": {"agree": 1, "disagree": 0, "too_close_to_tell": 1}, "on_each_pair's_order": {"agree": 1, "disagree": 0}, "mean_difference": 0.0, "mean_absolute_difference_as_percent_of_the_mean_size": 3.6, "mean_absolute_difference_in_changes_between_members_as_percent_of_their_mean_size": 3.6}, "PBEsol against r²SCAN": {"on_each_member's_sign": {"agree": 1, "disagree": 0, "too_close_to_tell": 1}, "on_each_pair's_order": {"agree": 1, "disagree": 0}, "mean_difference": -0.035, "mean_absolute_difference_as_percent_of_the_mean_size": 12.7, "mean_absolute_difference_in_changes_between_members_as_percent_of_their_mean_size": 9.1}}}, {"quantity": "C 1s binding energy from the clean face's vacuum level, in eV", "methods_and_checks": ["Plane-wave PAW DFT in VASP 6.6.1, as the difference of total energies with and without a core hole, corrected on a surface for the hole's periodic images. Each functional takes the same structure, which r²SCAN+rVV10 in our DFT code relaxed, mostly from a learned potential's proposal. Each element's binding energies are tied to one measured line, so the functionals' agreement on their size shows little, and it's their changes between members that test them. The runs have a frozen core, and on our test molecules r²SCAN's 2p shifts of Al, Si, P and S were on average 6 to 7% larger than all-electron PySCF's, by up to 0.6 eV, and some metals' were off by as large a share or more. A small shift whose initial- and final-state parts nearly cancel can be off by a larger one. A member with unlike atoms of an element gives the sort that its note names. Unless the quantity names an element, that atom can be of another element from one member to the next, as the one that binds comes first. Outside metals each face has its own zero, its vacuum level, so a change of binding energy between faces includes that of their potentials, and spectra wouldn't show it as it stands. Members can differ in their site and coverage, and their own records have the known errors."], "members": [{"member": "bare α-Al₂O₃(0001)", "note": "1s of C in AlMe2Cl, bonded to 3 H and Al, and to Al of the surface; its sort is unchecked against measurements", "r²SCAN": 289.52, "HSE06": 289.54, "PBEsol": 289.6}, {"member": "bare amorphous Al₂O₃", "note": "1s of C in AlMe2Cl, bonded to 3 H and Al; its sort is unchecked against measurements", "r²SCAN": 288.86, "HSE06": 288.9, "PBEsol": 288.92}], "agreement": {"margin": 0.1, "all methods": {"on_each_member's_sign": {"agree": 2, "disagree": 0}, "on_each_pair's_order": {"agree": 1, "disagree": 0}}, "HSE06 against r²SCAN": {"on_each_member's_sign": {"agree": 2, "disagree": 0}, "on_each_pair's_order": {"agree": 1, "disagree": 0}, "mean_difference": 0.03, "mean_absolute_difference_as_percent_of_the_mean_size": 0.0, "mean_absolute_difference_in_changes_between_members_as_percent_of_their_mean_size": 3.0}, "PBEsol against r²SCAN": {"on_each_member's_sign": {"agree": 2, "disagree": 0}, "on_each_pair's_order": {"agree": 1, "disagree": 0}, "mean_difference": 0.07, "mean_absolute_difference_as_percent_of_the_mean_size": 0.0, "mean_absolute_difference_in_changes_between_members_as_percent_of_their_mean_size": 3.0}}}, {"quantity": "shift from free AlMe2Cl's C bonded to 3 H and Al, in eV", "methods_and_checks": ["Plane-wave PAW DFT in VASP 6.6.1, as the difference of total energies with and without a core hole, corrected on a surface for the hole's periodic images. Each functional takes the same structure, which r²SCAN+rVV10 in our DFT code relaxed, mostly from a learned potential's proposal. Each element's binding energies are tied to one measured line, so the functionals' agreement on their size shows little, and it's their changes between members that test them. The runs have a frozen core, and on our test molecules r²SCAN's 2p shifts of Al, Si, P and S were on average 6 to 7% larger than all-electron PySCF's, by up to 0.6 eV, and some metals' were off by as large a share or more. A small shift whose initial- and final-state parts nearly cancel can be off by a larger one. A member with unlike atoms of an element gives the sort that its note names. Unless the quantity names an element, that atom can be of another element from one member to the next, as the one that binds comes first. Outside metals each face has its own zero, its vacuum level, so a change of binding energy between faces includes that of their potentials, and spectra wouldn't show it as it stands. Members can differ in their site and coverage, and their own records have the known errors."], "members": [{"member": "bare α-Al₂O₃(0001)", "note": "1s of C in AlMe2Cl, bonded to 3 H and Al, and to Al of the surface; counted from free AlMe2Cl's C bonded to 3 H and Al; its sort is unchecked against measurements", "r²SCAN": -0.39, "HSE06": -0.41, "PBEsol": -0.4}, {"member": "bare amorphous Al₂O₃", "note": "1s of C in AlMe2Cl, bonded to 3 H and Al; counted from free AlMe2Cl's C bonded to 3 H and Al; its sort is unchecked against measurements", "r²SCAN": -1.05, "HSE06": -1.04, "PBEsol": -1.08}], "agreement": {"margin": 0.1, "all methods": {"on_each_member's_sign": {"agree": 2, "disagree": 0}, "on_each_pair's_order": {"agree": 1, "disagree": 0}}, "HSE06 against r²SCAN": {"on_each_member's_sign": {"agree": 2, "disagree": 0}, "on_each_pair's_order": {"agree": 1, "disagree": 0}, "mean_difference": -0.005, "mean_absolute_difference_as_percent_of_the_mean_size": 2.1, "mean_absolute_difference_in_changes_between_members_as_percent_of_their_mean_size": 4.5}, "PBEsol against r²SCAN": {"on_each_member's_sign": {"agree": 2, "disagree": 0}, "on_each_pair's_order": {"agree": 1, "disagree": 0}, "mean_difference": -0.02, "mean_absolute_difference_as_percent_of_the_mean_size": 2.8, "mean_absolute_difference_in_changes_between_members_as_percent_of_their_mean_size": 3.0}}}, {"quantity": "shift from the substrate's own line, of a surface atom that the species has changed, in eV", "methods_and_checks": ["Plane-wave PAW DFT in VASP 6.6.1, as the difference of total energies with and without a core hole, corrected on a surface for the hole's periodic images. Each functional takes the same structure, which r²SCAN+rVV10 in our DFT code relaxed, mostly from a learned potential's proposal. Each element's binding energies are tied to one measured line, so the functionals' agreement on their size shows little, and it's their changes between members that test them. The runs have a frozen core, and on our test molecules r²SCAN's 2p shifts of Al, Si, P and S were on average 6 to 7% larger than all-electron PySCF's, by up to 0.6 eV, and some metals' were off by as large a share or more. A small shift whose initial- and final-state parts nearly cancel can be off by a larger one. A member with unlike atoms of an element gives the sort that its note names. Unless the quantity names an element, that atom can be of another element from one member to the next, as the one that binds comes first. Outside metals each face has its own zero, its vacuum level, so a change of binding energy between faces includes that of their potentials, and spectra wouldn't show it as it stands. Members can differ in their site and coverage, and their own records have the known errors."], "members": [{"member": "bare α-Al₂O₃(0001)", "note": "1s of surface O bonded to 3 Al, and to Al of the species; its sort is unchecked against measurements", "r²SCAN": 0.95, "HSE06": 0.97, "PBEsol": 0.92}, {"member": "bare amorphous Al₂O₃", "note": "1s of surface O bonded to 2 Al, and to Al of the species; its sort is unchecked against measurements", "r²SCAN": 0.02, "HSE06": 0.03, "PBEsol": 0.04}], "agreement": {"margin": 0.1, "all methods": {"on_each_member's_sign": {"agree": 1, "disagree": 0, "too_close_to_tell": 1}, "on_each_pair's_order": {"agree": 1, "disagree": 0}}, "HSE06 against r²SCAN": {"on_each_member's_sign": {"agree": 1, "disagree": 0, "too_close_to_tell": 1}, "on_each_pair's_order": {"agree": 1, "disagree": 0}, "mean_difference": 0.015, "mean_absolute_difference_as_percent_of_the_mean_size": 3.1, "mean_absolute_difference_in_changes_between_members_as_percent_of_their_mean_size": 1.1}, "PBEsol against r²SCAN": {"on_each_member's_sign": {"agree": 1, "disagree": 0, "too_close_to_tell": 1}, "on_each_pair's_order": {"agree": 1, "disagree": 0}, "mean_difference": -0.005, "mean_absolute_difference_as_percent_of_the_mean_size": 5.2, "mean_absolute_difference_in_changes_between_members_as_percent_of_their_mean_size": 5.4}}}]}